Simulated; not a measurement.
{"formula": "Cu2MgSiS4", "space_group": "Pmn2_1", "property": "point defect", "of": {"defect": "N on S's site", "site": ["S", "2a", 0, 0.6953, 0.3389]}, "method": {"name": "DD-RSH-CAM supercell at one k-point, with the atoms held where r²SCAN left them after a search in PBEsol, and corrected for its size", "program": "VASP 6.6.1, with our DFT code for the band gap and the permittivities, and pydefect 0.10.1 for the correction", "known_error": "Four deep acceptors' levels were 0.4 to 1.2 eV deeper than measured."}, "notes": ["Only the nearest neighbours are listed, so longer bonds may be left out.", "The remaining notes are on the crystal's structure and ground state.", "r²SCAN puts Cu's and Ag's filled d levels too high, so such a compound's gap is typically 0.6 to 1.1 eV too narrow, and can close."], "caution": "Some of these results are doubtful; see the notes after them.", "values": {"host_band_gap_eV": 3.83, "stable_charges": [0, -1], "further_charges_may_be_stable": true, "transition_levels": [{"charges": "0/-1", "above_valence_band_eV": 1.61, "below_conduction_band_eV": 2.22}]}, "structure": {"cell": {"a": 7.543, "b": 6.406, "c": 6.17}, "sites": [["Cu", "4b", 0.2479, 0.1766, 0], ["Mg", "2a", 0, 0.3439, 0.4897], ["Si", "2a", 0, 0.678, 0.9919], ["S", "2a", 0, 0.3587, 0.889], ["S", "2a", 0, 0.6953, 0.3389], ["S", "4b", 0.2284, 0.8379, 0.8691]], "relaxed_in": "r²SCAN", "starting_structure": "a measured one from the Crystallography Open Database"}, "ground_state": {"method": "r²SCAN", "program": "our DFT code", "energy_above_hull_meV_per_atom": 2, "magnetic_order": "none"}, "notes_on_the_results": {"notes": ["Charges from +1 to −1 were calculated, in a supercell of 64 atoms whose images lie 11.7 Å apart. There, at one mean-value k-point, away from Γ, VASP relaxed ten defect structures with PBEsol, and then, with r²SCAN, the best at each charge that the defect held. A relaxation stops, often at its first step in the second functional, once it is predicted to gain under 4 meV more in the first or 8 meV in the second, and that gain is counted. One that runs out of steps may have up to 50 meV left. The size correction (after Kumagai and Oba) uses a static permittivity of 7.8 to 8.3 by axis. Of three sites it is on the one that is lowest at a charge of −1, by 0.03 and 0.06 eV in PBEsol. Its other charges were started only there, and on another site its levels may differ.", "VASP then ran DD-RSH-CAM on three of the defect's structures and on the perfect cell, with the atoms held. Those are the states that were stable in r²SCAN or might become so, and the hybrid hasn't tested any other charge. The valence-band top is the perfect cell's highest level, moved by r²SCAN's step from its k-point to the true top, and the gap of 3.8 eV is DD-RSH-CAM's by our DFT code. DD-RSH-CAM's share of exact exchange falls from 100% at short range to 17% at long range, which is the inverse of the crystal's electronic permittivity, and is half way between at 0.4 Å. In our tests DD-RSH-CAM gives Cu₂O its measured gap, but makes those of CuCl, CuBr and CuI 0.5 to 0.8 eV too wide.", "As the Fermi level rises through the gap, the defect's charge goes from 0 to −1. (0/−1) lies 1.61 eV above the valence-band top and 2.22 eV below the conduction-band bottom. No positive state was found to be stable in the gap (but no starting structure put a second hole into the first one's distortion).", "Counting from the valence-band top, the study from r²SCAN's energies, in HSE06's gap of 3.1 eV, has (0/−1) at 0.77 eV. That puts (0/−1) 2.30 eV below HSE06's conduction-band bottom. That study's energy at a charge of 0 isn't plain r²SCAN's, whose self-interaction tends to spread a carrier. The trapped hole's energy is taken from its orbital, as calculated in the same structure without that carrier.", "At a charge of −1, it has 1 Si at 1.67 Å, 2 Cu at 1.99 Å and 1 Mg at 2.02 Å, where S had 1 Si at 2.14 Å, 2 Cu at 2.30 Å and 1 Mg at 2.44 Å. At a charge of 0, with one unpaired electron and 83% of the atoms' spin on one Cu, it has 1 Si at 1.71 Å, 2 Cu at 1.95 Å and 1 Mg at 2.07 Å, where S had 1 Si at 2.14 Å, 2 Cu at 2.30 Å and 1 Mg at 2.44 Å, and lies 0.3 Å off the site.", "At a charge of 0, DD-RSH-CAM leaves a force of 1.2 eV/Å, net of any in the perfect cell, on an atom, so that state might gain up to some tenths of an eV by relaxing. With self-interaction taken out, the study in r²SCAN traps a hole 0.77 eV from the valence-band top, at a charge of 0. Methods can differ by half an eV or more on such a carrier, even on one structure."]}, "run_times": {"this_property": ["Our DFT code, r²SCAN DFPT permittivity and Born charges with their ground state (16 atoms, 54 k-points, further k-points of its own for the field's response): 2.8 min on 4 vCPUs (Intel Xeon 6975P-C).", "Our DFT code, RPA@r²SCAN dielectric matrix at one q-point with its ground state (16 atoms, 2 k-points, 1,244 empty bands, 150 eV screening cutoff): 35 s on 16 vCPUs (AMD EPYC).", "Our DFT code, DD-RSH-CAM single point (16 atoms, 36 k-points): 1.8 min on 16 vCPUs (AMD EPYC).", "Our DFT code, DD-RSH-CAM's screened stand-in single point with band energies (16 atoms, 36 k-points, bands at 3 k-points): 2.3 min on 16 vCPUs (AMD EPYC).", "Our DFT code, r²SCAN single point (16 atoms, 36 k-points): 9 s on 4 vCPUs (AMD EPYC).", "Our DFT code, HSE06 single point with band energies (16 atoms, 36 k-points, bands at 3 k-points): 84 s on 16 vCPUs (AMD EPYC).", "Our DFT code, r²SCAN single point with band energies (16 atoms, 64 k-points, bands at 4 k-points): 11 s on 4 vCPUs (AMD EPYC).", "Our DFT code, r²SCAN DFPT Γ-point phonons, permittivity and Born charges with their ground state (16 atoms, 54 k-points, further k-points of its own for the field's response): 63 s on 16 vCPUs (AMD EPYC).", "pydefect, finite-size charge corrections, 15 runs: 2 to 4 s each on 4 vCPUs, summing to 38 s.", "Its runs, timed or not, include those on the perfect crystal, and the semilocal search for the defect's structures."]}}